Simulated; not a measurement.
{"formula": "CoMnBr4", "space_group": "C2/m", "property": "magnetic ground state among collinear orders", "method": {"name": "r²SCAN+U+rVV10 (U = 2.3 eV on Co and 1.7 eV on Mn)", "program": "dft", "known_error": "On oxides and halides with a U in our tests, it told rightly whether a magnet has a net moment or is an antiferromagnet in 158 of 184, missed measured ordered moments by 0.3 μB on average, and gave an order to 10 of 11 that really have none. Its competing phases and elements may have used any of our builds. Put on one zero, their energies agreed within 0.13 meV per atom in nine of ten, but about one magnetic run in fifty ended in another state."}, "notes": ["The moments are spins alone, and a site's is that within a sphere whose radius is about 0.4 of its atom's shortest bond.", "A label such as Br1 counts that element's sites, in the structure's order.", "In our tests on five chlorides and bromides, the gap in r²SCAN with a U was up to 1.5 eV too narrow."], "caution": "Some of these results are doubtful; see the notes after them.", "values": {"magnetic_order": "antiferromagnetic", "kind_of_order_is_decided_in_this_method": true, "net_moment_μB_per_formula_unit": 0.0, "site_moments_μB": {"Co": [2.68, -2.68], "Mn": [4.55, -4.55], "Br1": [0.08, -0.08], "Br2": [0.09, -0.09]}, "list_of_orders": [{"order": "the ground state's order (spins opposed in none of the Co–Co pairs at 3.80 Å, none of the Mn–Mn pairs at 3.80 Å, none of the Co–Mn pairs at 3.80 Å and all at 6.19 Å)", "energy_meV_per_magnetic_atom": -1.6}, {"order": "spins opposed in none of the Co–Co pairs at 3.80 Å, none of the Mn–Mn pairs at 3.80 Å, half of the Co–Mn pairs at 3.80 Å and half at 6.19 Å", "energy_meV_per_magnetic_atom": -1.2}, {"order": "parallel spins", "energy_meV_per_magnetic_atom": 0}, {"order": "spins opposed in all of the Co–Co pairs at 3.80 Å, none of the Mn–Mn pairs at 3.80 Å, half of the Co–Mn pairs at 3.80 Å and half at 6.19 Å", "energy_meV_per_magnetic_atom": 0.2}, {"order": "Co opposed to Mn (spins opposed in none of the Co–Co pairs at 3.80 Å, none of the Mn–Mn pairs at 3.80 Å, all of the Co–Mn pairs at 3.80 Å and all at 6.19 Å)", "energy_meV_per_magnetic_atom": 2.0}]}, "structure": {"cell": {"a": 14.022, "b": 3.802, "c": 6.592, "beta": 118.09}, "sites": [["Co", "2a", 0, 0, 0], ["Mn", "2d", 0, 0.5, 0.5], ["Br", "4i", 0.1206, 0, 0.4462], ["Br", "4i", 0.3817, 0, 0.0405]], "relaxed_in": "r²SCAN+U+rVV10 (U = 2.3 eV on Co and 1.7 eV on Mn)", "starting_structure": "a calculated one from the Alexandria database"}, "ground_state": {"method": "r²SCAN+U+rVV10", "program": "dft", "energy_above_hull_meV_per_atom": 5}, "notes_on_the_results": {"notes": ["By their coarse meshes of k-points, the list's energies can be several meV off.", "Spins are parallel out to 3.80 Å, and opposed in all of the Co–Mn pairs at 6.19 Å and in none at 6.59 Å. The spins form alternating (100) layers, 6.2 Å apart.", "This is the lowest state found from 16 collinear starts. The list's distances and energies, per Co or Mn atom, are from rougher runs with fewer k-points, on the structure relaxed from parallel spins. With the full k-points, and relaxed only where that promised a gain, this state lies 1.6 meV per Co or Mn atom below parallel spins. Relaxing this order promised next to no gain, so its structure is the one to which the parallel start relaxed. The list leaves out further states, from +0.6 up.", "The electrons with a U may settle in several states, and this is the lowest that a search found in this cell."]}}